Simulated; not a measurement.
{"material": "monolayer SnS on Ga(010)", "family": "contacts to monolayer semiconductors", "design": {"channel": "SnS", "contact": "Ga", "face": null}, "system": "monolayer SnS on Ga(010)", "channel": "SnS", "contact": "Ga", "contact_structure": "α-gallium", "contact_face": "(010)", "method": "One unstrained sheet on a slab of the contact, relaxed in r²SCAN+rVV10 by our DFT code, with 0.1 eV of Gaussian smearing, from a structure that the learned potential PET-MAD had chosen and relaxed. The free sheet's HSE06 band edges, with spin–orbit shifts from r²SCAN in VASP, are placed by the electrostatic potential at the sheet's innermost atoms. The values are the cells' weighted mean.", "check_against_measurements": {"summary": "Against published spectra of 18 monolayers on clean conductors (such as those of Bruix et al.), hole barriers were 0.20 eV off (root mean square, and 0.64 at worst), and the change from one channel to another 0.13 eV off, while three monolayer transistors' electron barriers (Xing et al. and Liu et al.) were 0.16 to 0.63 eV under the calculated ones. The change from one contact to another is much less sure: in those spectra it was 0.23 eV off, no better than predicting no change (0.20), and in devices, mostly of thicker flakes that were calculated as one sheet, it was 0.34 eV off against 0.42, a gain that rests on one laboratory's series, with only 5 of 14 large calculated changes measured at half their size or more. One more measured contact gave no result, as its relaxation didn't settle. A later comparison, with one spectrum each of MoSSe, WSSe, PtTe₂, phosphorene, arsenene and PbI₂ (such as that of Sakano et al.), was worse: their hole barriers were 0.38 eV off (0.73 for phosphorene), and a change of channel 0.41 eV, against 0.73 for predicting none. Beyond those, only the dichalcogenides of Mo and W, PtSe₂, InSe and GaSe were compared. The other properties, the metallic compounds and most of the other contacts weren't.", "properties": {"electron barrier": {"bar": "missed, with an error of 0.23 eV in a change of contact in spectra, against 0.20 for predicting no change, though it met the bar in devices and, over all the spectra, for a change of channel", "least_change_taken_as_resolved": "0.45 eV"}, "hole barrier": {"bar": "missed, with an error of 0.23 eV in a change of contact in spectra, against 0.20 for predicting no change, though it met the bar in devices and, over all the spectra, for a change of channel", "least_change_taken_as_resolved": "0.45 eV"}}, "failed": {"a barrier's change between two contacts, against spectra": "an error in a change of 0.23 eV, against a bar of 0.40 and 0.20 for predicting no change, though it beat that against devices"}}, "limits": "This is an ideal, clean and static contact to an undoped sheet, unlike a metal that is evaporated straight onto one. The free sheet's edges are moved rigidly, which leaves out the contact's screening of the gap and the mixing of their states. Barriers read from transistors can be far lower. Only pure Fe, Co and Ni have spin, and no charge density wave is looked for, though a contact's free top layer can relax into one. The sheet can shift one thin slab's work function by up to about 0.3 eV.", "caution": "Some of these results are doubtful; see the notes after them.", "definitions": "The electron barrier is the sheet's conduction edge less the Fermi level, and the hole barrier the Fermi level less its valence edge. The spacing is between the two facing planes of atoms. The work of separation parts the two without letting either relax.", "free_sheet": {"structure": "puckered", "lattice_A": [3.959, 4.351], "ionisation_energy_eV": 5.134, "electron_affinity_eV": 2.996}, "values": {"electron_barrier_eV": 0.883, "hole_barrier_eV": 1.255, "work_function_of_slab_underside_eV": 4.86, "vacuum_level_change_on_adding_sheet_eV": -0.792, "rigid_work_of_separation_J_per_m2": 0.966, "spacing_between_outer_planes_A": 2.639}, "cells": [{"contact_thickness": "6 planes", "contact_strains": [0.0257, -0.0212], "area_A2": 120.58, "weight": 0.5, "values": {"electron_barrier_eV": 0.882, "hole_barrier_eV": 1.256, "work_function_of_slab_underside_eV": 4.813, "vacuum_level_change_on_adding_sheet_eV": -0.748, "rigid_work_of_separation_J_per_m2": 0.889, "spacing_between_outer_planes_A": 2.667}, "largest_force_eV_per_A": 0.027, "structure_from_learned_potential": {"cell_A": [[0.0, 4.351, 0.0], [-27.715, 0.0, 0.0], [0.0, 0.0, 29.223]], "symbols": ["Sn", "Sn", "S", "S", "Sn", "Sn", "S", "S", "Sn", "Sn", "S", "S", "Sn", "Sn", "S", "S", "Sn", "Sn", "S", "S", "Sn", "Sn", "S", "S", "Sn", "Sn", "S", "S", "Ga", "Ga", "Ga", "Ga", "Ga", "Ga", "Ga", "Ga", "Ga", "Ga", "Ga", "Ga", "Ga", "Ga", "Ga", "Ga", "Ga", "Ga", "Ga", "Ga", "Ga", "Ga", "Ga", "Ga", "Ga", "Ga", "Ga", "Ga", "Ga", "Ga", "Ga", "Ga", "Ga", "Ga", "Ga", "Ga", "Ga", "Ga", "Ga", "Ga", "Ga", "Ga", "Ga", "Ga", "Ga", "Ga", "Ga", "Ga", "Ga", "Ga", "Ga", "Ga", "Ga", "Ga", "Ga", "Ga", "Ga", "Ga", "Ga", "Ga", "Ga", "Ga", "Ga", "Ga", "Ga", "Ga", "Ga", "Ga", "Ga", "Ga", "Ga", "Ga"], "positions_A": [[-34.598, 3.649, 18.855], [-32.84, 5.89, 22.142], [-34.806, 4.223, 21.604], [-32.729, 6.297, 19.578], [-30.817, 3.657, 19.076], [-28.911, 5.965, 22.223], [-30.787, 4.197, 21.811], [-28.755, 6.32, 19.651], [-27.067, 3.913, 19.212], [-24.892, 6.136, 21.975], [-26.726, 4.291, 21.842], [-24.909, 6.425, 19.342], [-23.212, 4.013, 18.922], [-20.899, 6.226, 21.558], [-22.775, 4.401, 21.403], [-20.984, 6.607, 18.86], [-18.958, 3.987, 18.674], [-16.924, 6.258, 21.55], [-18.944, 4.464, 21.136], [-16.91, 6.638, 18.84], [-14.656, 4.189, 18.896], [-12.936, 6.171, 21.988], [-15.099, 4.424, 21.434], [-13.042, 6.522, 19.426], [-10.726, 4.083, 18.953], [-8.985, 5.987, 22.084], [-11.099, 4.338, 21.643], [-9.093, 6.429, 19.533], [-23.157, -0.009, 16.169], [-18.399, 0.024, 16.018], [-13.644, 0.008, 16.235], [-9.213, 0.024, 16.391], [-4.774, 0.068, 16.492], [-0.14, -0.011, 16.442], [-21.61, 2.141, 16.241], [-16.873, 2.168, 16.231], [-12.101, 2.193, 16.5], [-7.634, 2.166, 16.368], [-3.179, 2.195, 16.408], [-26.378, 2.141, 16.215], [-25.569, -0.03, 14.875], [-20.829, -0.025, 14.807], [-15.991, -0.02, 14.77], [-11.413, 0.03, 14.746], [-6.953, 0.017, 14.801], [-2.487, 0.014, 14.9], [-24.018, 2.159, 14.779], [-19.295, 2.177, 14.787], [-14.455, 2.165, 14.892], [-9.903, 2.209, 14.85], [-5.379, 2.224, 14.823], [-0.962, 2.194, 14.775], [-23.096, 2.175, 12.419], [-18.477, 2.175, 12.419], [-13.858, 2.175, 12.419], [-9.238, 2.175, 12.419], [-4.619, 2.175, 12.419], [0.0, 2.175, 12.419], [-21.573, 0.0, 12.419], [-16.953, 0.0, 12.419], [-12.334, 0.0, 12.419], [-7.715, 0.0, 12.419], [-3.096, 0.0, 12.419], [-26.192, 0.0, 12.419], [-25.406, 2.175, 10.948], [-20.786, 2.175, 10.948], [-16.167, 2.175, 10.948], [-11.548, 2.175, 10.948], [-6.929, 2.175, 10.948], [-2.31, 2.175, 10.948], [-23.882, 0.0, 10.948], [-19.263, 0.0, 10.948], [-14.644, 0.0, 10.948], [-10.024, 0.0, 10.948], [-5.405, 0.0, 10.948], [-0.786, 0.0, 10.948], [-23.096, 0.0, 8.526], [-18.477, 0.0, 8.526], [-13.858, 0.0, 8.526], [-9.238, 0.0, 8.526], [-4.619, 0.0, 8.526], [0.0, 0.0, 8.526], [-21.573, 2.175, 8.526], [-16.953, 2.175, 8.526], [-12.334, 2.175, 8.526], [-7.715, 2.175, 8.526], [-3.096, 2.175, 8.526], [-26.192, 2.175, 8.526], [-25.406, 0.0, 7.0], [-20.786, 0.0, 7.0], [-16.167, 0.0, 7.0], [-11.548, 0.0, 7.0], [-6.929, 0.0, 7.0], [-2.31, 0.0, 7.0], [-23.882, 2.175, 7.0], [-19.263, 2.175, 7.0], [-14.644, 2.175, 7.0], [-10.024, 2.175, 7.0], [-5.405, 2.175, 7.0], [-0.786, 2.175, 7.0]]}, "structure_after_dft": {"cell_A": [[0.0, 4.351, 0.0], [-27.715, 0.0, 0.0], [0.0, 0.0, 29.223]], "symbols": ["Sn", "Sn", "S", "S", "Sn", "Sn", "S", "S", "Sn", "Sn", "S", "S", "Sn", "Sn", "S", "S", "Sn", "Sn", "S", "S", "Sn", "Sn", "S", "S", "Sn", "Sn", "S", "S", "Ga", "Ga", "Ga", "Ga", "Ga", "Ga", "Ga", "Ga", "Ga", "Ga", "Ga", "Ga", "Ga", "Ga", "Ga", "Ga", "Ga", "Ga", "Ga", "Ga", "Ga", "Ga", "Ga", "Ga", "Ga", "Ga", "Ga", "Ga", "Ga", "Ga", "Ga", "Ga", "Ga", "Ga", "Ga", "Ga", "Ga", "Ga", "Ga", "Ga", "Ga", "Ga", "Ga", "Ga", "Ga", "Ga", "Ga", "Ga", "Ga", "Ga", "Ga", "Ga", "Ga", "Ga", "Ga", "Ga", "Ga", "Ga", "Ga", "Ga", "Ga", "Ga", "Ga", "Ga", "Ga", "Ga", "Ga", "Ga", "Ga", "Ga", "Ga", "Ga"], "positions_A": [[-34.62, 3.737, 19.01], [-32.823, 5.951, 22.271], [-34.788, 4.279, 21.737], [-32.733, 6.379, 19.718], [-30.884, 3.815, 19.161], [-28.895, 6.06, 22.246], [-30.762, 4.274, 21.893], [-28.794, 6.427, 19.668], [-27.177, 4.105, 19.179], [-24.897, 6.224, 21.82], [-26.721, 4.373, 21.808], [-24.979, 6.472, 19.17], [-23.387, 4.16, 18.79], [-20.885, 6.263, 21.322], [-22.777, 4.449, 21.229], [-20.948, 6.681, 18.656], [-18.915, 4.024, 18.506], [-16.903, 6.268, 21.404], [-18.91, 4.485, 20.969], [-16.796, 6.71, 18.726], [-14.55, 4.134, 18.833], [-12.943, 6.171, 22.006], [-15.056, 4.449, 21.347], [-12.904, 6.555, 19.44], [-10.702, 4.059, 19.076], [-8.978, 6.026, 22.217], [-11.081, 4.372, 21.735], [-9.031, 6.47, 19.672], [-23.114, -0.007, 16.026], [-18.268, 0.012, 15.818], [-13.492, -0.029, 16.124], [-9.11, -0.036, 16.459], [-4.807, 0.002, 16.514], [-0.328, -0.024, 16.418], [-21.628, 2.156, 16.22], [-16.827, 2.158, 16.174], [-12.048, 2.14, 16.532], [-7.606, 2.114, 16.485], [-3.237, 2.136, 16.599], [-26.623, 2.145, 15.869], [-25.571, -0.028, 14.913], [-20.773, -0.012, 14.812], [-15.864, -0.026, 14.727], [-11.253, -0.011, 14.7], [-6.952, -0.018, 14.818], [-2.637, -0.048, 14.929], [-24.065, 2.156, 14.77], [-19.304, 2.174, 14.812], [-14.416, 2.15, 14.928], [-9.836, 2.167, 14.919], [-5.391, 2.185, 14.862], [-1.239, 2.136, 14.663], [-23.096, 2.175, 12.438], [-18.477, 2.175, 12.438], [-13.858, 2.175, 12.438], [-9.238, 2.175, 12.438], [-4.619, 2.175, 12.438], [0.0, 2.175, 12.438], [-21.573, 0.0, 12.438], [-16.953, 0.0, 12.438], [-12.334, 0.0, 12.438], [-7.715, 0.0, 12.438], [-3.096, 0.0, 12.438], [-26.192, 0.0, 12.438], [-25.406, 2.175, 10.986], [-20.786, 2.175, 10.986], [-16.167, 2.175, 10.986], [-11.548, 2.175, 10.986], [-6.929, 2.175, 10.986], [-2.31, 2.175, 10.986], [-23.882, 0.0, 10.986], [-19.263, 0.0, 10.986], [-14.644, 0.0, 10.986], [-10.024, 0.0, 10.986], [-5.405, 0.0, 10.986], [-0.786, 0.0, 10.986], [-23.096, 0.0, 8.571], [-18.477, 0.0, 8.571], [-13.858, 0.0, 8.571], [-9.238, 0.0, 8.571], [-4.619, 0.0, 8.571], [0.0, 0.0, 8.571], [-21.573, 2.175, 8.571], [-16.953, 2.175, 8.571], [-12.334, 2.175, 8.571], [-7.715, 2.175, 8.571], [-3.096, 2.175, 8.571], [-26.192, 2.175, 8.571], [-25.406, 0.0, 7.0], [-20.786, 0.0, 7.0], [-16.167, 0.0, 7.0], [-11.548, 0.0, 7.0], [-6.929, 0.0, 7.0], [-2.31, 0.0, 7.0], [-23.882, 2.175, 7.0], [-19.263, 2.175, 7.0], [-14.644, 2.175, 7.0], [-10.024, 2.175, 7.0], [-5.405, 2.175, 7.0], [-0.786, 2.175, 7.0]]}}, {"contact_thickness": "8 planes", "contact_strains": [0.0257, -0.0212], "area_A2": 120.58, "weight": 0.5, "values": {"electron_barrier_eV": 0.883, "hole_barrier_eV": 1.255, "work_function_of_slab_underside_eV": 4.907, "vacuum_level_change_on_adding_sheet_eV": -0.836, "rigid_work_of_separation_J_per_m2": 1.044, "spacing_between_outer_planes_A": 2.612}, "largest_force_eV_per_A": 0.023, "structure_from_learned_potential": {"cell_A": [[0.0, 4.351, 0.0], [-27.715, 0.0, 0.0], [0.0, 0.0, 33.001]], "symbols": ["Sn", "Sn", "S", "S", "Sn", "Sn", "S", "S", "Sn", "Sn", "S", "S", "Sn", "Sn", "S", "S", "Sn", "Sn", "S", "S", "Sn", "Sn", "S", "S", "Sn", "Sn", "S", "S", "Ga", "Ga", "Ga", "Ga", "Ga", "Ga", "Ga", "Ga", "Ga", "Ga", "Ga", "Ga", "Ga", "Ga", "Ga", "Ga", "Ga", "Ga", "Ga", "Ga", "Ga", "Ga", "Ga", "Ga", "Ga", "Ga", "Ga", "Ga", "Ga", "Ga", "Ga", "Ga", "Ga", "Ga", "Ga", "Ga", "Ga", "Ga", "Ga", "Ga", "Ga", "Ga", "Ga", "Ga", "Ga", "Ga", "Ga", "Ga", "Ga", "Ga", "Ga", "Ga", "Ga", "Ga", "Ga", "Ga", "Ga", "Ga", "Ga", "Ga", "Ga", "Ga", "Ga", "Ga", "Ga", "Ga", "Ga", "Ga", "Ga", "Ga", "Ga", "Ga", "Ga", "Ga", "Ga", "Ga", "Ga", "Ga", "Ga", "Ga", "Ga", "Ga", "Ga", "Ga", "Ga", "Ga", "Ga", "Ga", "Ga", "Ga", "Ga", "Ga", "Ga", "Ga", "Ga", "Ga"], "positions_A": [[-38.644, 3.847, 22.68], [-36.883, 5.915, 25.885], [-38.95, 4.263, 25.409], [-36.912, 6.343, 23.326], [-34.809, 3.602, 22.739], [-32.989, 5.862, 25.965], [-34.942, 4.173, 25.467], [-32.878, 6.264, 23.398], [-31.021, 3.668, 22.898], [-29.051, 5.963, 26.001], [-30.913, 4.177, 25.633], [-28.919, 6.306, 23.42], [-27.265, 3.926, 22.972], [-25.04, 6.142, 25.698], [-26.862, 4.287, 25.578], [-25.078, 6.431, 23.048], [-23.351, 4.004, 22.659], [-21.046, 6.214, 25.316], [-22.942, 4.402, 25.127], [-21.103, 6.631, 22.601], [-19.015, 3.999, 22.487], [-17.067, 6.231, 25.432], [-19.113, 4.446, 24.959], [-17.058, 6.577, 22.734], [-14.814, 4.15, 22.753], [-13.072, 6.074, 25.846], [-15.254, 4.381, 25.321], [-13.215, 6.47, 23.303], [-23.144, -0.014, 19.933], [-18.375, 0.011, 19.84], [-13.682, 0.014, 20.115], [-9.242, 0.039, 20.212], [-4.776, 0.082, 20.298], [-0.113, -0.029, 20.178], [-21.594, 2.131, 20.039], [-16.861, 2.164, 20.051], [-12.113, 2.194, 20.28], [-7.659, 2.173, 20.168], [-3.186, 2.205, 20.198], [-26.323, 2.119, 20.047], [-25.55, -0.051, 18.661], [-20.798, -0.039, 18.607], [-15.975, -0.017, 18.574], [-11.456, 0.029, 18.573], [-6.978, 0.013, 18.625], [-2.49, 0.01, 18.708], [-23.995, 2.147, 18.586], [-19.269, 2.162, 18.606], [-14.439, 2.172, 18.705], [-9.921, 2.214, 18.643], [-5.397, 2.227, 18.63], [-0.942, 2.182, 18.598], [-23.096, 2.175, 16.231], [-18.477, 2.175, 16.231], [-13.858, 2.175, 16.231], [-9.238, 2.175, 16.231], [-4.619, 2.175, 16.231], [0.0, 2.175, 16.231], [-21.573, 0.0, 16.231], [-16.953, 0.0, 16.231], [-12.334, 0.0, 16.231], [-7.715, 0.0, 16.231], [-3.096, 0.0, 16.231], [-26.192, 0.0, 16.231], [-25.406, 2.175, 14.784], [-20.786, 2.175, 14.784], [-16.167, 2.175, 14.784], [-11.548, 2.175, 14.784], [-6.929, 2.175, 14.784], [-2.31, 2.175, 14.784], [-23.882, 0.0, 14.784], [-19.263, 0.0, 14.784], [-14.644, 0.0, 14.784], [-10.024, 0.0, 14.784], [-5.405, 0.0, 14.784], [-0.786, 0.0, 14.784], [-23.096, 0.0, 12.408], [-18.477, 0.0, 12.408], [-13.858, 0.0, 12.408], [-9.238, 0.0, 12.408], [-4.619, 0.0, 12.408], [0.0, 0.0, 12.408], [-21.573, 2.175, 12.408], [-16.953, 2.175, 12.408], [-12.334, 2.175, 12.408], [-7.715, 2.175, 12.408], [-3.096, 2.175, 12.408], [-26.192, 2.175, 12.408], [-25.406, 0.0, 10.946], [-20.786, 0.0, 10.946], [-16.167, 0.0, 10.946], [-11.548, 0.0, 10.946], [-6.929, 0.0, 10.946], [-2.31, 0.0, 10.946], [-23.882, 2.175, 10.946], [-19.263, 2.175, 10.946], [-14.644, 2.175, 10.946], [-10.024, 2.175, 10.946], [-5.405, 2.175, 10.946], [-0.786, 2.175, 10.946], [-23.096, 2.175, 8.528], [-18.477, 2.175, 8.528], [-13.858, 2.175, 8.528], [-9.238, 2.175, 8.528], [-4.619, 2.175, 8.528], [0.0, 2.175, 8.528], [-21.573, 0.0, 8.528], [-16.953, 0.0, 8.528], [-12.334, 0.0, 8.528], [-7.715, 0.0, 8.528], [-3.096, 0.0, 8.528], [-26.192, 0.0, 8.528], [-25.406, 2.175, 7.0], [-20.786, 2.175, 7.0], [-16.167, 2.175, 7.0], [-11.548, 2.175, 7.0], [-6.929, 2.175, 7.0], [-2.31, 2.175, 7.0], [-23.882, 0.0, 7.0], [-19.263, 0.0, 7.0], [-14.644, 0.0, 7.0], [-10.024, 0.0, 7.0], [-5.405, 0.0, 7.0], [-0.786, 0.0, 7.0]]}, "structure_after_dft": {"cell_A": [[0.0, 4.351, 0.0], [-27.715, 0.0, 0.0], [0.0, 0.0, 33.001]], "symbols": ["Sn", "Sn", "S", "S", "Sn", "Sn", "S", "S", "Sn", "Sn", "S", "S", "Sn", "Sn", "S", "S", "Sn", "Sn", "S", "S", "Sn", "Sn", "S", "S", "Sn", "Sn", "S", "S", "Ga", "Ga", "Ga", "Ga", "Ga", "Ga", "Ga", "Ga", "Ga", "Ga", "Ga", "Ga", "Ga", "Ga", "Ga", "Ga", "Ga", "Ga", "Ga", "Ga", "Ga", "Ga", "Ga", "Ga", "Ga", "Ga", "Ga", "Ga", "Ga", "Ga", "Ga", "Ga", "Ga", "Ga", "Ga", "Ga", "Ga", "Ga", "Ga", "Ga", "Ga", "Ga", "Ga", "Ga", "Ga", "Ga", "Ga", "Ga", "Ga", "Ga", "Ga", "Ga", "Ga", "Ga", "Ga", "Ga", "Ga", "Ga", "Ga", "Ga", "Ga", "Ga", "Ga", "Ga", "Ga", "Ga", "Ga", "Ga", "Ga", "Ga", "Ga", "Ga", "Ga", "Ga", "Ga", "Ga", "Ga", "Ga", "Ga", "Ga", "Ga", "Ga", "Ga", "Ga", "Ga", "Ga", "Ga", "Ga", "Ga", "Ga", "Ga", "Ga", "Ga", "Ga", "Ga", "Ga"], "positions_A": [[-38.469, 4.055, 22.885], [-36.743, 6.029, 26.032], [-38.843, 4.375, 25.57], [-36.806, 6.472, 23.484], [-34.698, 3.7, 22.764], [-32.91, 5.968, 26.079], [-34.844, 4.288, 25.53], [-32.79, 6.39, 23.522], [-31.008, 3.872, 22.946], [-29.001, 6.11, 26.072], [-30.827, 4.298, 25.717], [-28.899, 6.472, 23.493], [-27.383, 4.243, 22.969], [-25.021, 6.321, 25.554], [-26.753, 4.42, 25.655], [-25.221, 6.534, 22.836], [-23.811, 4.35, 22.429], [-20.986, 6.293, 24.912], [-22.864, 4.463, 24.722], [-20.756, 6.571, 22.289], [-18.903, 4.062, 22.24], [-16.945, 6.274, 25.156], [-18.96, 4.487, 24.692], [-16.749, 6.729, 22.485], [-14.537, 4.137, 22.645], [-12.986, 6.17, 25.858], [-15.102, 4.45, 25.14], [-12.933, 6.556, 23.305], [-23.094, 0.014, 19.8], [-18.237, 0.033, 19.612], [-13.472, -0.012, 19.948], [-9.142, -0.018, 20.279], [-4.814, 0.024, 20.323], [-0.306, -0.006, 20.196], [-21.629, 2.189, 19.991], [-16.792, 2.176, 19.961], [-12.005, 2.154, 20.408], [-7.605, 2.119, 20.279], [-3.215, 2.16, 20.385], [-26.562, 2.165, 19.833], [-25.59, -0.012, 18.717], [-20.744, 0.015, 18.607], [-15.838, -0.008, 18.533], [-11.259, 0.009, 18.508], [-6.973, -0.005, 18.628], [-2.612, -0.024, 18.743], [-24.073, 2.174, 18.579], [-19.276, 2.198, 18.624], [-14.368, 2.169, 18.743], [-9.843, 2.187, 18.714], [-5.391, 2.202, 18.667], [-1.166, 2.16, 18.498], [-23.096, 2.175, 16.257], [-18.477, 2.175, 16.257], [-13.858, 2.175, 16.257], [-9.238, 2.175, 16.257], [-4.619, 2.175, 16.257], [0.0, 2.175, 16.257], [-21.573, 0.0, 16.257], [-16.953, 0.0, 16.257], [-12.334, 0.0, 16.257], [-7.715, 0.0, 16.257], [-3.096, 0.0, 16.257], [-26.192, 0.0, 16.257], [-25.406, 2.175, 14.825], [-20.786, 2.175, 14.825], [-16.167, 2.175, 14.825], [-11.548, 2.175, 14.825], [-6.929, 2.175, 14.825], [-2.31, 2.175, 14.825], [-23.882, 0.0, 14.825], [-19.263, 0.0, 14.825], [-14.644, 0.0, 14.825], [-10.024, 0.0, 14.825], [-5.405, 0.0, 14.825], [-0.786, 0.0, 14.825], [-23.096, 0.0, 12.441], [-18.477, 0.0, 12.441], [-13.858, 0.0, 12.441], [-9.238, 0.0, 12.441], [-4.619, 0.0, 12.441], [0.0, 0.0, 12.441], [-21.573, 2.175, 12.441], [-16.953, 2.175, 12.441], [-12.334, 2.175, 12.441], [-7.715, 2.175, 12.441], [-3.096, 2.175, 12.441], [-26.192, 2.175, 12.441], [-25.406, 0.0, 10.986], [-20.786, 0.0, 10.986], [-16.167, 0.0, 10.986], [-11.548, 0.0, 10.986], [-6.929, 0.0, 10.986], [-2.31, 0.0, 10.986], [-23.882, 2.175, 10.986], [-19.263, 2.175, 10.986], [-14.644, 2.175, 10.986], [-10.024, 2.175, 10.986], [-5.405, 2.175, 10.986], [-0.786, 2.175, 10.986], [-23.096, 2.175, 8.576], [-18.477, 2.175, 8.576], [-13.858, 2.175, 8.576], [-9.238, 2.175, 8.576], [-4.619, 2.175, 8.576], [0.0, 2.175, 8.576], [-21.573, 0.0, 8.576], [-16.953, 0.0, 8.576], [-12.334, 0.0, 8.576], [-7.715, 0.0, 8.576], [-3.096, 0.0, 8.576], [-26.192, 0.0, 8.576], [-25.406, 2.175, 6.982], [-20.786, 2.175, 6.982], [-16.167, 2.175, 6.982], [-11.548, 2.175, 6.982], [-6.929, 2.175, 6.982], [-2.31, 2.175, 6.982], [-23.882, 0.0, 6.982], [-19.263, 0.0, 6.982], [-14.644, 0.0, 6.982], [-10.024, 0.0, 6.982], [-5.405, 0.0, 6.982], [-0.786, 0.0, 6.982]]}}], "notes_on_the_results": {"notes": ["in the first cell, the contact's top atoms have rearranged, by up to 0.61 Å over the learned potential's relaxation and DFT's, while the slab's underside was held flat, so the barriers and the step in the vacuum level include any change that this makes in the contact", "in the first cell, the atoms of the sheet's lowest plane lie from 2.24 to 2.91 Å over the contact's top plane, and the barriers are means over places that differ by up to 0.62 eV", "in the second cell, the contact's top atoms have rearranged, by up to 0.49 Å over the learned potential's relaxation and DFT's, while the slab's underside was held flat, so the barriers and the step in the vacuum level include any change that this makes in the contact", "in the second cell, the atoms of the sheet's lowest plane lie from 2.16 to 2.88 Å over the contact's top plane, and the barriers are means over places that differ by up to 0.66 eV", "a bond in the sheet has changed by over 10%, so the barriers only say where the free sheet's edges would lie"]}, "run_times": ["starting structure from the learned potential PET-MAD, 2 runs (100 to 124 atoms): 68 to 93 s each on 16 vCPUs (AMD EPYC).", "r²SCAN+rVV10 relaxation in our DFT code, 2 runs (100 to 124 atoms): 753 to 3,862 s each on 60 vCPUs (AMD EPYC).", "r²SCAN+rVV10 single point in our DFT code, 2 runs (100 to 124 atoms): 175 to 254 s each on 60 vCPUs (AMD EPYC).", "r²SCAN+rVV10 single points on the whole and its two parts in our DFT code, 2 runs (100 to 124 atoms): 404 to 743 s each on 60 vCPUs (AMD EPYC)."]}